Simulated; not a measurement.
{"formula": "SrBi2Ta2O9", "space_group": "Aea2", "property": "relaxed structure and formation energy", "method": {"name": "r²SCAN", "program": "dft", "known_error": "On oxides and halides in our tests, it missed measured formation enthalpies by 0.07 eV per atom and volumes by 1% on average. Its competing phases and elements may have used any of our builds. Put on one zero, their energies agreed within 0.13 meV per atom in nine of ten, but about one magnetic run in fifty ended in another state."}, "notes": ["The values with spin–orbit coupling rest on a further run, with no atom moved. All the others leave it out. In our tests on four compounds of Pb, formation energies lay 0.12 eV per atom below measured enthalpies on average without the coupling, and 0.03 below with it.", "The hull is built from a list of measured and predicted phases of these elements, in the same method. Most of those were relaxed by a learned potential and then loosely by DFT, which in a few left the potential's cell as it was.", "In our tests the cohesive energies of 22 transition metals missed by 0.4 eV per atom on average, and a compound carries its elements' errors in proportion.", "Without spin–orbit coupling, which lowers free atoms of Tl, Pb, Bi and Po, the cohesive energy is too high.", "A label such as O1 counts that element's sites, in the structure's order.", "The formation energy is relative to fcc Sr (ferromagnetic in r²SCAN, unlike the real metal; the moments lower that metal by about 8 meV per Sr atom), rhombohedral Bi, bcc Ta and O₂ molecules."], "caution": "Some of these results are doubtful; see the notes after them.", "values": {"formation_energy_eV_per_atom": -2.596, "energy_above_hull_meV_per_atom": 5, "cohesive_energy_eV_per_atom": 6.01, "band_gap_eV": 2.86, "gap_is_direct": false, "least_direct_gap_eV": 2.87, "density_g_per_cm3": 8.61, "volume_Å3_per_atom": 13.94, "magnetic_order": "none", "formation_energy_with_spin_orbit_eV_per_atom": -2.528, "band_gap_with_spin_orbit_eV": 2.84, "least_direct_gap_with_spin_orbit_eV": 2.86, "dimensions_of_bonding": 3, "is_polar": true, "nearest_neighbours_Å": {"Ta–O": 1.89, "Bi–O": 2.16, "Sr–O": 2.66}, "neighbours": {"Sr": "12 O at 2.66 to 2.87 Å [SrO₁₂ cuboctahedron]", "Bi": "6 O (5 at 2.16 to 2.56 and 1 at 2.97 Å) [1 more O at 3.15 Å]", "Ta": "6 O at 1.89 to 2.10 Å [TaO₆ octahedron, uneven bonds, angles 82 to 100°]", "O1": "2 Ta at 2.10 Å (175° apart) and 4 Sr (1 at 2.72, 2 at 2.78 and 1 at 2.87 Å)", "O2": "1 Ta at 1.89 Å and 2 Bi at 2.32 and 2.97 Å", "O3 and O4": "2 Ta at 1.94 to 2.02 Å (167° apart) and 2 Sr at 2.66 to 2.83 Å", "O5": "4 Bi (2 at 2.16 to 2.17 and 2 at 2.50 to 2.56 Å, the nearest two 119° apart)"}, "shortest_distances_of_other_pairs_Å": {"Sr–Ta": 3.48, "Bi–Ta": 3.67, "Bi–Bi": 3.74, "Ta–Ta": 3.93, "Sr–Sr": 3.94}, "lowest_mixture_of_other_formulas": [{"formula": "Bi4Ta2O11", "space_group": "P-1", "share_of_atoms": 0.607, "formation_energy_eV_per_atom": -2.099, "structure_is_from": "the Materials Project"}, {"formula": "Sr2Ta2O7", "space_group": "Cmcm", "share_of_atoms": 0.393, "formation_energy_eV_per_atom": -3.331, "structure_is_from": "the Materials Project"}], "energy_above_that_mixture_meV_per_atom": -13}, "measured": ["Measured on SrBi2Ta2O9 (Cmc21): band gap 3.94 eV (photoconductivity).", "Measured on SrBi2Ta2O9 (orthorhombic layered perovskite, Cmc21): density 8.785 g/cm³ (theoretical density from lattice constants).", "Measured: volume 13.74 Å³/atom (diffraction)."], "structure": {"cell": {"a": 5.554, "b": 25.159, "c": 5.585}, "sites": [["Sr", "4a", 0, 0, 0], ["Bi", "8b", -0.0065, 0.2003, 0.1081], ["Ta", "8b", -0.0004, 0.0833, 0.5016], ["O", "4a", 0, 0, 0.4866], ["O", "8b", -0.0113, 0.158, 0.477], ["O", "8b", 0.2384, 0.076, 0.2304], ["O", "8b", 0.2405, 0.4256, 0.2508], ["O", "8b", 0.2545, 0.2499, 0.8035]], "relaxed_in": "r²SCAN", "before_relaxation": {"source": "a calculated one from the Open Quantum Materials Database", "space_group": "Aea2", "cell": {"a": 5.524, "b": 24.892, "c": 5.535}, "sites": [["Sr", "4a", 0, 0, 0], ["Bi", "8b", 0.0183, 0.1997, 0.0722], ["Ta", "8b", 0.0025, 0.0858, 0.5064], ["O", "4a", 0, 0, 0.5021], ["O", "8b", 0.0303, 0.1613, 0.4899], ["O", "8b", 0.2157, 0.0759, 0.2183], ["O", "8b", 0.2176, 0.4202, 0.2854], ["O", "8b", 0.245, 0.2515, 0.7935]]}}, "notes_on_the_results": {"notes": ["DFT reaches this structure both by itself and after a learned potential has taken the relaxation's first steps. Its relaxation looked for no distortion of lower symmetry, except any that an order of spins or orbitals brings. A separate calculation of its harmonic phonons, in the same method, gave an imaginary mode. That may mean that the crystal would distort at 0 K. These values are for the structure as given.", "Through its 12 O, Sr shares faces with 4 Sr and 8 Ta, and corners with 4 Sr. Through its 6 O, Bi shares edges with 6 Bi, and corners with 2 Bi (Bi–O–Bi 115°) and 2 Ta. Through its 6 O, Ta shares faces with 4 Sr, and corners with 2 Bi and 5 Ta (Ta–O–Ta 167 to 175°).", "The crystal lies 5 meV per atom above another structure of this formula, a measured one (COD 1525918) in space group Cmc2_1. That structure has a formation energy of −2.601 eV per atom and 13.9 Å³ per atom, and is listed with 28 atoms in its primitive cell. On its own mesh of k-points, that structure's gap is 2.9 eV in r²SCAN.", "No moments survive from a start with parallel spins.", "The band gap is indirect, from the zone-boundary point k = (0.5, 0.5, 0.5) to Γ. The least direct gap lies at Γ. Here k is in the reciprocal axes of the conventional cell.", "Without spin–orbit coupling, a wide gap in r²SCAN of an oxide of Bi is typically within about 10% of the measured edge of absorption."]}, "run_times": {"relaxation_and_ground_state": ["The learned potential PET-MAD, first guess at the structure, which DFT may not use (28 atoms): 15 s on 4 vCPUs (Intel Xeon).", "r²SCAN single point, 3 runs (28 atoms): from 15 s (24 k-points) to 31 s (32 k-points, spin-polarised) on 4 vCPUs (AMD EPYC), summing to 77 s.", "r²SCAN relaxation, 3 runs (28 atoms): from 17 s (24 k-points, 8 steps) to 31 s (32 k-points, 12 steps) on 16 vCPUs (AMD EPYC), summing to 68 s.", "r²SCAN single point with band energies, 2 runs (28 atoms, 32 k-points): 14 s (bands at 16 k-points) and 24 s (bands at 45 k-points) on 16 vCPUs (AMD EPYC).", "r²SCAN+SOC single point with band energies (28 atoms, 24 k-points, bands at 10 k-points): 35 s on 16 vCPUs (AMD EPYC).", "Together these used 44 vCPU-minutes."]}}